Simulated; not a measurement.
{"formula": "SrCaHgAs2", "space_group": "Cmc2_1", "property": "Bader charges", "method": {"name": "r²SCAN+rVV10, with Bader's analysis of the density", "program": "our DFT code", "known_error": "In our tests on over 100 crystals, our DFT code's and VASP's mean charges of an element differed by 0.01 e in the median, and by about 0.3 e at most, in perchlorates, where our DFT code's match a calculation with all the electrons."}, "notes": ["Sites are numbered by element in the order of the structure's list, and are given only where an element's atoms differ by 0.05 e or more.", "A Bader charge is not an oxidation state: in a salt it's usually smaller, and in an alloy it also counts how the atoms share the space.", "Our own script averages the atoms' charges, and gives any maximum of the density on a bond between two like atoms of a non-metal or metalloid to those atoms.", "The values leave out spin–orbit coupling.", "The remaining notes are on the crystal's structure and ground state.", "Without spin–orbit coupling, a narrow gap in r²SCAN+rVV10 of a compound of Sb, Te, Hg or Tl can be too wide as well as too narrow."], "structure": {"cell": {"a": 4.364, "b": 17.185, "c": 6.976}, "sites": [["Sr", "4a", 0, 0.1973, 0], ["Ca", "4a", 0, 0.0257, 0.3217], ["Hg", "4a", 0, 0.3992, 0.1549], ["As", "4a", 0, 0.1745, 0.5261], ["As", "4a", 0, 0.4394, 0.5364]], "relaxed_in": "r²SCAN+rVV10", "starting_structure": "a calculated one from the Open Quantum Materials Database"}, "values": {"mean_charges_e": {"Sr": 1.44, "Ca": 1.41, "Hg": -0.23, "As": -1.31}, "charges_of_unlike_sites_e": {"As1": -1.22, "As2": -1.4}, "mean_basin_volumes_Å3": {"Sr": 20.5, "Ca": 13.9, "Hg": 26.6, "As": 34.9}}, "ground_state": {"method": "r²SCAN+rVV10", "program": "our DFT code", "energy_above_hull_meV_per_atom": 0, "magnetic_order": "none"}, "run_times": {"this_property": ["Our DFT code, r²SCAN+rVV10 single point with Bader charges (10 atoms, 162 k-points): 28 s on 4 vCPUs (AMD EPYC)."]}}